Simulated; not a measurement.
{"formula": "TlBaCeBr6", "space_group": "P-31c", "property": "magnetic ground state among collinear orders", "method": {"name": "r²SCAN+U (U = 1 eV on Ce)", "program": "dft", "known_error": "On oxides and halides of Ce and uranium we have tested it on only two measured magnets, which are too few to give its error."}, "notes": ["The moments are spins alone, and a site's is that within a sphere whose radius is about 0.4 of its atom's shortest bond.", "The values with spin–orbit coupling rest on a further run, with no atom moved and the spins started along c. All the others leave it out. A small change in Ce's spin doesn't show that the coupling matters little.", "This is the lowest state found from seven collinear starts.", "The electrons with a U may settle in several states, and this is the lowest that a search found in this cell. The moment on Ce is the spin alone, without the orbital moment, which opposes the spin and is usually larger.", "In our tests on UO₂, CeO₂ and CeF₃, the gap in r²SCAN+U was about 1 to 3 eV too narrow (against the measured gaps in Chen and Kaltsoyannis, J. Phys. Chem. C 126, 11426, 2022; Lukens et al., Chemical Science, 2023; and Itoh et al., Journal of Luminescence, 2009)."], "caution": "Some of these results are doubtful; see the notes after them.", "values": {"magnetic_order": "ferromagnetic", "kind_of_order_is_decided_in_this_method": false, "net_moment_μB_per_formula_unit": 1.0, "magnetisation_T": 0.031, "site_moments_μB": {"Ce": 1.01}, "with_spin_orbit": {"sizes_of_spin_moments_μB": {"Ce": 1.0}, "net_spin_moment_μB_per_formula_unit": 0.99}, "without_it_on_the_same_k_points": {"sizes_of_spin_moments_μB": {"Ce": 1.01}, "net_spin_moment_μB_per_formula_unit": 1.0}}, "structure": {"cell": {"a": 8.079, "c": 13.365}, "sites": [["Tl", "2b", 0, 0, 0], ["Ba", "2c", "1/3", "2/3", 0.25], ["Ce", "2d", "2/3", "1/3", 0.25], ["Br", "12i", 0.0284, 0.3719, 0.6271]], "relaxed_in": "r²SCAN+U (U = 1 eV on Ce)", "starting_structure": "a calculated one from the Alexandria database"}, "ground_state": {"method": "r²SCAN+U", "program": "dft", "energy_above_hull_meV_per_atom": 62}, "notes_on_the_results": {"notes": ["The magnetic order is undecided, since the lowest states are too close to rank with confidence. One of them has opposed spins and no net moment, and the values are for another. The spins lie 8.1 Å or more apart and hardly couple, so they would be paramagnetic at all but the lowest temperatures."]}}